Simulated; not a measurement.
{"material": "amorphous Dy₀.₈Zr₀.₂O₁.₆ on 4H-SiC", "family": "amorphous insulators on GaN and silicon carbide", "design": {"channel": "4H-SiC", "host": "Dy", "guest": "Zr", "share": 0.2, "nitrogen": 0}, "what": "one periodic stack of amorphous Dy₀.₈Zr₀.₂O₁.₆ and 4H-SiC(0001), with two interfaces", "formula": "Dy28Zr7C120H24O68Si120", "method": "Quenched from the melt with the learned potential PET-MAD, and partly relaxed in r²SCAN (our DFT code) with the channel's inner planes held. The barriers use this stack's line-up, HSE06 edges for the channel, and dielectric-dependent PBE0 edges for the vibrating glass. The channel is two mirrored halves, whose backs are capped with hydrogen and face each other across a gap.", "check_against_measurements": {"summary": "Barriers for holes were compared with 18 photoemission values from three groups, mostly of simple oxides on GaN. A change of insulator within one group's values was 0.63 eV off, against 1.03 eV for predicting no change, but among the metal oxides alone it was hardly better than predicting no change. Barriers for electrons failed the same check (1.6 eV off, no better than no change), and oxynitrides, the interface's own dipole and the other properties are unchecked.", "properties": {"barrier for holes": {"bar": "missed, with an error in a change of 0.63 eV, where 0.5 was allowed and predicting no change gives 1.03", "least_change_taken_as_resolved": "0.65 eV"}}, "failed": {"barrier for electrons": "an error in a change of 1.63 eV, against a bar of 0.50 and 1.60 for predicting no change"}}, "known_limit": "Against 12 measured cases on GaN and SiC, ten of this method's conduction edges were within about 0.8 eV, as often high as low. MgO's was about 3 eV too low, and that of an oxide of Al and Ti 1.5 eV too high. So a change in the barrier for electrons between insulators was no better than predicting none. Where our DFT code holds a lanthanide's 4f shell in the core, it uses pslibrary's PAW files with an added f projector. That projector was set by agreement with VASP, so a repeat in VASP isn't wholly independent.", "caveats": ["The learned potential treated Dy as Y. DFT has Dy with its 4f shell in the core, so the edges leave out any 4f levels.", "By our own rule, a cell is partly crystallised if its cations' strongest Bragg peak is over half a perfect crystal's. Glassy ones have 0.15 to 0.4 of it, and some lie between.", "The hybrid's gaps of these glasses can miss those of real films by about 2 eV either way. Silica's is 9.9 eV against a measured 8.9 (Afanas'ev and Stesmans, 2000), and MgO's barriers on GaN are 2.3 eV for holes and 0.1 for electrons, against a measured 1.2 and 2.8 (Supardan and colleagues, 2019)."], "caution": "Some of these results are doubtful; see the notes after them.", "quench_ps": 13.8, "partly_crystallised": false, "strongest_bragg_peak_of_the_cations": 0.34, "barriers_ev": {"electrons": 0.14, "holes": 2.584}, "r2scan_gap_at_one_k_point_ev": 2.341, "largest_force_left_ev_angstrom": 0.069, "structure_from_learned_potential": {"lattice_angstrom": [[9.228, 5.328, 0.0], [-9.228, 5.328, 0.0], [0.0, 0.0, 44.801]], "sites_fractional": [["Si", 0.9978, 0.5001, 0.612], ["Si", 0.1613, 0.8367, 0.6118], ["Si", 0.9999, 0.0037, 0.6118], ["Si", 0.1657, 0.3389, 0.6118], ["Si", 0.3302, 0.6739, 0.6111], ["Si", 0.3321, 0.171, 0.6128], ["Si", 0.4959, 0.5023, 0.611], ["Si", 0.6653, 0.8369, 0.6103], ["Si", 0.498, 0.005, 0.6131], ["Si", 0.6676, 0.3411, 0.6116], ["Si", 0.8291, 0.6714, 0.6113], ["Si", 0.8296, 0.1655, 0.6127], ["C", 0.1628, 0.6697, 0.598], ["C", 0.3308, 0.0032, 0.5987], ["C", 0.1669, 0.1713, 0.5982], ["C", 0.3311, 0.5058, 0.5976], ["C", 0.4985, 0.8389, 0.5978], ["C", 0.4976, 0.3359, 0.5979], ["C", 0.6621, 0.6681, 0.5971], ["C", 0.833, 0.0022, 0.5974], ["C", 0.6647, 0.1698, 0.5987], ["C", 0.8342, 0.5054, 0.5976], ["C", 0.9976, 0.8368, 0.5974], ["C", 0.997, 0.3335, 0.598], ["Si", 0.1657, 0.6671, 0.5556], ["Si", 0.333, 0.0008, 0.556], ["Si", 0.1668, 0.1674, 0.5558], ["Si", 0.3329, 0.5011, 0.5554], ["Si", 0.4997, 0.8346, 0.5555], ["Si", 0.4993, 0.3334, 0.5556], ["Si", 0.6658, 0.6666, 0.5552], ["Si", 0.8336, 0.0006, 0.5555], ["Si", 0.6662, 0.1669, 0.5561], ["Si", 0.8337, 0.5009, 0.5556], ["Si", 0.9997, 0.8339, 0.5554], ["Si", 0.9992, 0.3331, 0.5558], ["C", 0.1667, 0.5, 0.5416], ["C", 0.3333, 0.8333, 0.5416], ["C", 0.1667, 1.0, 0.5416], ["C", 0.3333, 0.3333, 0.5416], ["C", 0.5, 0.6667, 0.5416], ["C", 0.5, 0.1667, 0.5416], ["C", 0.6667, 0.5, 0.5416], ["C", 0.8333, 0.8333, 0.5416], ["C", 0.6667, 1.0, 0.5416], ["C", 0.8333, 0.3333, 0.5416], ["C", 0.0, 0.6667, 0.5416], ["C", 0.0, 0.1667, 0.5416], ["Si", 0.1667, 0.5, 0.4993], ["Si", 0.3333, 0.8333, 0.4993], ["Si", 0.1667, 1.0, 0.4993], ["Si", 0.3333, 0.3333, 0.4993], ["Si", 0.5, 0.6667, 0.4993], ["Si", 0.5, 0.1667, 0.4993], ["Si", 0.6667, 0.5, 0.4993], ["Si", 0.8333, 0.8333, 0.4993], ["Si", 0.6667, 1.0, 0.4993], ["Si", 0.8333, 0.3333, 0.4993], ["Si", 0.0, 0.6667, 0.4993], ["Si", 0.0, 0.1667, 0.4993], ["C", 0.1667, 0.6667, 0.4852], ["C", 0.3333, 0.0, 0.4852], ["C", 0.1667, 0.1667, 0.4852], ["C", 0.3333, 0.5, 0.4852], ["C", 0.5, 0.8333, 0.4852], ["C", 0.5, 0.3333, 0.4852], ["C", 0.6667, 0.6667, 0.4852], ["C", 0.8333, 0.0, 0.4852], ["C", 0.6667, 0.1667, 0.4852], ["C", 0.8333, 0.5, 0.4852], ["C", 0.0, 0.8333, 0.4852], ["C", 0.0, 0.3333, 0.4852], ["Si", 0.1667, 0.6667, 0.4431], ["Si", 0.3333, 0.0, 0.4431], ["Si", 0.1667, 0.1667, 0.4431], ["Si", 0.3333, 0.5, 0.4431], ["Si", 0.5, 0.8333, 0.4431], ["Si", 0.5, 0.3333, 0.4431], ["Si", 0.6667, 0.6667, 0.4431], ["Si", 0.8333, 0.0, 0.4431], ["Si", 0.6667, 0.1667, 0.4431], ["Si", 0.8333, 0.5, 0.4431], ["Si", 0.0, 0.8333, 0.4431], ["Si", 0.0, 0.3333, 0.4431], ["C", 1.0, 0.5, 0.4292], ["C", 0.1667, 0.8333, 0.4292], ["C", 0.0, 0.0, 0.4292], ["C", 0.1667, 0.3333, 0.4292], ["C", 0.3333, 0.6667, 0.4292], ["C", 0.3333, 0.1667, 0.4292], ["C", 0.5, 0.5, 0.4292], ["C", 0.6667, 0.8333, 0.4292], ["C", 0.5, 1.0, 0.4292], ["C", 0.6667, 0.3333, 0.4292], ["C", 0.8333, 0.6667, 0.4292], ["C", 0.8333, 0.1667, 0.4292], ["Si", 1.0, 0.5, 0.3869], ["Si", 0.1667, 0.8333, 0.3869], ["Si", 0.0, 0.0, 0.3869], ["Si", 0.1667, 0.3333, 0.3869], ["Si", 0.3333, 0.6667, 0.3869], ["Si", 0.3333, 0.1667, 0.3869], ["Si", 0.5, 0.5, 0.3869], ["Si", 0.6667, 0.8333, 0.3869], ["Si", 0.5, 1.0, 0.3869], ["Si", 0.6667, 0.3333, 0.3869], ["Si", 0.8333, 0.6667, 0.3869], ["Si", 0.8333, 0.1667, 0.3869], ["C", 0.1667, 0.6667, 0.3728], ["C", 0.3333, 0.0, 0.3728], ["C", 0.1667, 0.1667, 0.3728], ["C", 0.3333, 0.5, 0.3728], ["C", 0.5, 0.8333, 0.3728], ["C", 0.5, 0.3333, 0.3728], ["C", 0.6667, 0.6667, 0.3728], ["C", 0.8333, 0.0, 0.3728], ["C", 0.6667, 0.1667, 0.3728], ["C", 0.8333, 0.5, 0.3728], ["C", 0.0, 0.8333, 0.3728], ["C", 0.0, 0.3333, 0.3728], ["H", 0.1667, 0.6667, 0.3489], ["H", 0.3333, 0.0, 0.3489], ["H", 0.1667, 0.1667, 0.3489], ["H", 0.3333, 0.5, 0.3489], ["H", 0.5, 0.8333, 0.3489], ["H", 0.5, 0.3333, 0.3489], ["H", 0.6667, 0.6667, 0.3489], ["H", 0.8333, 0.0, 0.3489], ["H", 0.6667, 0.1667, 0.3489], ["H", 0.8333, 0.5, 0.3489], ["H", 0.0, 0.8333, 0.3489], ["H", 0.0, 0.3333, 0.3489], ["Si", 0.0019, 0.4985, 0.9985], ["Si", 0.1681, 0.8361, 0.9997], ["Si", 0.0029, 0.0008, 0.9998], ["Si", 0.1697, 0.3325, 0.0002], ["Si", 0.3286, 0.6617, 0.0008], ["Si", 0.3395, 0.1693, 0.9991], ["Si", 0.4998, 0.5026, 0.0003], ["Si", 0.6713, 0.8327, 0.0007], ["Si", 0.4995, 0.9919, 0.9981], ["Si", 0.6665, 0.3297, 0.9988], ["Si", 0.8368, 0.6673, 0.0002], ["Si", 0.8373, 0.1666, 0.9984], ["C", 0.1639, 0.6666, 0.0137], ["C", 0.3369, 0.9998, 0.0131], ["C", 0.1702, 0.166, 0.0138], ["C", 0.333, 0.4984, 0.0148], ["C", 0.5007, 0.8292, 0.0138], ["C", 0.5038, 0.3357, 0.0136], ["C", 0.6702, 0.6666, 0.0143], ["C", 0.8363, 0.0016, 0.0137], ["C", 0.6671, 0.1629, 0.0122], ["C", 0.8343, 0.4976, 0.0128], ["C", 0.0013, 0.8337, 0.0141], ["C", 0.0012, 0.333, 0.0133], ["Si", 0.1657, 0.6665, 0.056], ["Si", 0.3341, 0.9999, 0.0556], ["Si", 0.1674, 0.1666, 0.0559], ["Si", 0.3332, 0.4996, 0.0564], ["Si", 0.5001, 0.8329, 0.056], ["Si", 0.5007, 0.3337, 0.0558], ["Si", 0.6673, 0.6666, 0.0563], ["Si", 0.834, 0.0007, 0.056], ["Si", 0.6666, 0.1658, 0.0553], ["Si", 0.8335, 0.4994, 0.0557], ["Si", 0.0002, 0.8335, 0.0562], ["Si", 1.0, 0.3334, 0.0558], ["C", 0.1667, 0.5, 0.0701], ["C", 0.3333, 0.8333, 0.0701], ["C", 0.1667, 1.0, 0.0701], ["C", 0.3333, 0.3333, 0.0701], ["C", 0.5, 0.6667, 0.0701], ["C", 0.5, 0.1667, 0.0701], ["C", 0.6667, 0.5, 0.0701], ["C", 0.8333, 0.8333, 0.0701], ["C", 0.6667, 1.0, 0.0701], ["C", 0.8333, 0.3333, 0.0701], ["C", 0.0, 0.6667, 0.0701], ["C", 0.0, 0.1667, 0.0701], ["Si", 0.1667, 0.5, 0.1124], ["Si", 0.3333, 0.8333, 0.1124], ["Si", 0.1667, 1.0, 0.1124], ["Si", 0.3333, 0.3333, 0.1124], ["Si", 0.5, 0.6667, 0.1124], ["Si", 0.5, 0.1667, 0.1124], ["Si", 0.6667, 0.5, 0.1124], ["Si", 0.8333, 0.8333, 0.1124], ["Si", 0.6667, 1.0, 0.1124], ["Si", 0.8333, 0.3333, 0.1124], ["Si", 0.0, 0.6667, 0.1124], ["Si", 0.0, 0.1667, 0.1124], ["C", 0.1667, 0.6667, 0.1265], ["C", 0.3333, 0.0, 0.1265], ["C", 0.1667, 0.1667, 0.1265], ["C", 0.3333, 0.5, 0.1265], ["C", 0.5, 0.8333, 0.1265], ["C", 0.5, 0.3333, 0.1265], ["C", 0.6667, 0.6667, 0.1265], ["C", 0.8333, 0.0, 0.1265], ["C", 0.6667, 0.1667, 0.1265], ["C", 0.8333, 0.5, 0.1265], ["C", 0.0, 0.8333, 0.1265], ["C", 0.0, 0.3333, 0.1265], ["Si", 0.1667, 0.6667, 0.1686], ["Si", 0.3333, 0.0, 0.1686], ["Si", 0.1667, 0.1667, 0.1686], ["Si", 0.3333, 0.5, 0.1686], ["Si", 0.5, 0.8333, 0.1686], ["Si", 0.5, 0.3333, 0.1686], ["Si", 0.6667, 0.6667, 0.1686], ["Si", 0.8333, 0.0, 0.1686], ["Si", 0.6667, 0.1667, 0.1686], ["Si", 0.8333, 0.5, 0.1686], ["Si", 0.0, 0.8333, 0.1686], ["Si", 0.0, 0.3333, 0.1686], ["C", 1.0, 0.5, 0.1825], ["C", 0.1667, 0.8333, 0.1825], ["C", 0.0, 0.0, 0.1825], ["C", 0.1667, 0.3333, 0.1825], ["C", 0.3333, 0.6667, 0.1825], ["C", 0.3333, 0.1667, 0.1825], ["C", 0.5, 0.5, 0.1825], ["C", 0.6667, 0.8333, 0.1825], ["C", 0.5, 1.0, 0.1825], ["C", 0.6667, 0.3333, 0.1825], ["C", 0.8333, 0.6667, 0.1825], ["C", 0.8333, 0.1667, 0.1825], ["Si", 1.0, 0.5, 0.2248], ["Si", 0.1667, 0.8333, 0.2248], ["Si", 0.0, 0.0, 0.2248], ["Si", 0.1667, 0.3333, 0.2248], ["Si", 0.3333, 0.6667, 0.2248], ["Si", 0.3333, 0.1667, 0.2248], ["Si", 0.5, 0.5, 0.2248], ["Si", 0.6667, 0.8333, 0.2248], ["Si", 0.5, 1.0, 0.2248], ["Si", 0.6667, 0.3333, 0.2248], ["Si", 0.8333, 0.6667, 0.2248], ["Si", 0.8333, 0.1667, 0.2248], ["C", 0.1667, 0.6667, 0.2389], ["C", 0.3333, 0.0, 0.2389], ["C", 0.1667, 0.1667, 0.2389], ["C", 0.3333, 0.5, 0.2389], ["C", 0.5, 0.8333, 0.2389], ["C", 0.5, 0.3333, 0.2389], ["C", 0.6667, 0.6667, 0.2389], ["C", 0.8333, 0.0, 0.2389], ["C", 0.6667, 0.1667, 0.2389], ["C", 0.8333, 0.5, 0.2389], ["C", 0.0, 0.8333, 0.2389], ["C", 0.0, 0.3333, 0.2389], ["H", 0.1667, 0.6667, 0.2628], ["H", 0.3333, 0.0, 0.2628], ["H", 0.1667, 0.1667, 0.2628], ["H", 0.3333, 0.5, 0.2628], ["H", 0.5, 0.8333, 0.2628], ["H", 0.5, 0.3333, 0.2628], ["H", 0.6667, 0.6667, 0.2628], ["H", 0.8333, 0.0, 0.2628], ["H", 0.6667, 0.1667, 0.2628], ["H", 0.8333, 0.5, 0.2628], ["H", 0.0, 0.8333, 0.2628], ["H", 0.0, 0.3333, 0.2628], ["Dy", 0.1489, 0.004, 0.686], ["O", 0.8061, 0.3622, 0.7002], ["O", 0.672, 0.3572, 0.6475], ["O", 0.1589, 0.8407, 0.649], ["Zr", 0.0334, 0.32, 0.9311], ["O", 0.1992, 0.8373, 0.8496], ["O", 0.4789, 0.4976, 0.6479], ["Dy", 0.3883, 0.0601, 0.8524], ["O", 0.4297, 0.4306, 0.8573], ["O", 0.9993, 0.4933, 0.6488], ["O", 0.571, 0.5608, 0.7965], ["O", 0.4475, 0.6807, 0.7588], ["Zr", 0.6906, 0.1244, 0.7974], ["O", 0.1518, 0.2828, 0.8276], ["Dy", 0.2034, 0.271, 0.8745], ["O", 0.8514, 0.5604, 0.9029], ["Dy", 0.0618, 0.1872, 0.7442], ["O", 0.2462, 0.856, 0.7648], ["O", 0.7442, 0.561, 0.8469], ["O", 0.9518, 0.8042, 0.7007], ["Dy", 0.9598, 0.7522, 0.8662], ["O", 0.0059, 0.8433, 0.9113], ["O", 0.3164, 0.3132, 0.7611], ["Dy", 0.4884, 0.7537, 0.9371], ["O", 0.1968, 0.7184, 0.908], ["O", 0.4351, 0.8061, 0.7066], ["Dy", 0.6614, 0.5053, 0.9378], ["O", 0.2772, 0.1211, 0.8857], ["O", 0.6637, 0.8356, 0.6468], ["Dy", 0.8524, 0.3732, 0.7482], ["O", 0.6805, 0.8322, 0.964], ["Dy", 0.3537, 0.0903, 0.757], ["O", 0.0097, 0.5339, 0.8463], ["Dy", 0.4971, 0.7409, 0.8052], ["O", 0.3322, 0.1787, 0.6503], ["O", 0.3315, 0.695, 0.648], ["Dy", 0.9828, 0.3038, 0.6798], ["O", 0.4876, 0.3398, 0.706], ["Dy", 0.6842, 0.9916, 0.8638], ["O", 0.8205, 0.201, 0.8375], ["Zr", 0.7629, 0.5547, 0.7992], ["O", 0.5927, 0.1541, 0.88], ["Zr", 0.3135, 0.8408, 0.6785], ["O", 0.6096, 0.6506, 0.9106], ["Dy", 0.0257, 0.381, 0.813], ["O", 0.7991, 0.8393, 0.866], ["O", 0.9509, 0.741, 0.7995], ["Zr", 0.3329, 0.3426, 0.679], ["O", 0.3141, 0.6539, 0.965], ["O", 0.8618, 0.2988, 0.907], ["Dy", 0.6264, 0.9127, 0.7379], ["O", 0.8432, 0.6657, 0.9627], ["O", 0.6828, 0.9355, 0.7848], ["Dy", 0.0152, 0.7748, 0.7462], ["O", 0.0048, 0.4993, 0.9607], ["O", 0.8458, 0.172, 0.9611], ["O", 0.1796, 0.4411, 0.8969], ["O", 0.6645, 0.3252, 0.9615], ["Dy", 0.7988, 0.3742, 0.8684], ["Dy", 0.2342, 0.6329, 0.8683], ["Dy", 0.3639, 0.345, 0.8089], ["O", 0.8418, 0.0597, 0.7153], ["O", 0.6542, 0.7399, 0.7121], ["O", 0.8221, 0.6801, 0.6472], ["O", 0.4986, 0.7389, 0.858], ["O", 0.3544, 0.0232, 0.7021], ["O", 0.4866, 0.0057, 0.6502], ["Dy", 0.1562, 0.7352, 0.8054], ["O", 0.5035, 0.5183, 0.9641], ["Dy", 0.829, 0.9024, 0.6814], ["Dy", 0.6579, 0.1455, 0.9312], ["O", 0.5296, 0.9767, 0.826], ["O", 0.1731, 0.3499, 0.6483], ["Dy", 0.2337, 0.6089, 0.7367], ["O", 0.1592, 0.8423, 0.9627], ["O", 0.7714, 0.5581, 0.7522], ["O", 0.1239, 0.0122, 0.7414], ["O", 0.1383, 0.1994, 0.6969], ["Dy", 0.844, 0.9138, 0.9264], ["Dy", 0.5259, 0.5255, 0.7411], ["O", 0.3522, 0.5039, 0.7061], ["O", 0.7576, 0.3619, 0.7986], ["Dy", 0.1888, 0.0463, 0.9319], ["Zr", 0.0326, 0.6755, 0.9338], ["O", 0.0026, 0.9982, 0.9633], ["O", 0.0338, 0.1439, 0.911], ["O", 0.8265, 0.1539, 0.6489], ["O", 0.0582, 0.3839, 0.7264], ["O", 0.663, 0.9541, 0.9109], ["O", 0.1309, 0.6966, 0.7053], ["O", 0.0458, 0.5563, 0.7707], ["O", 0.6012, 0.1243, 0.7552], ["Dy", 0.9051, 0.5888, 0.6781], ["Dy", 0.4955, 0.6788, 0.6759], ["O", 0.5025, 0.9744, 0.9614], ["O", 0.3491, 0.1738, 0.9631], ["O", 0.2634, 0.608, 0.8162], ["O", 0.1645, 0.331, 0.9639], ["Zr", 0.6051, 0.6289, 0.8673], ["Dy", 0.5758, 0.2142, 0.6833], ["O", 0.3864, 0.154, 0.8076], ["O", 0.0054, 0.0028, 0.6482], ["O", 0.9042, 0.2258, 0.7764]]}, "structure_after_r2scan": {"lattice_angstrom": [[9.228, 5.328, 0.0], [-9.228, 5.328, 0.0], [0.0, 0.0, 44.801]], "sites_fractional": [["Si", 0.9988, 0.4987, 0.6122], ["Si", 0.162, 0.8349, 0.6118], ["Si", 0.0003, 0.002, 0.6119], ["Si", 0.1666, 0.3369, 0.6117], ["Si", 0.3307, 0.6715, 0.611], ["Si", 0.3323, 0.1683, 0.6125], ["Si", 0.4964, 0.5, 0.6108], ["Si", 0.6655, 0.8351, 0.6106], ["Si", 0.4979, 0.0024, 0.613], ["Si", 0.6681, 0.34, 0.6119], ["Si", 0.8294, 0.67, 0.6116], ["Si", 0.829, 0.1637, 0.6129], ["C", 0.1634, 0.6681, 0.5981], ["C", 0.3311, 0.0012, 0.5986], ["C", 0.1671, 0.1695, 0.5983], ["C", 0.3317, 0.5041, 0.5976], ["C", 0.499, 0.8371, 0.5979], ["C", 0.4983, 0.3341, 0.598], ["C", 0.6627, 0.6667, 0.5973], ["C", 0.833, 0.0008, 0.5978], ["C", 0.6646, 0.1687, 0.5989], ["C", 0.8347, 0.5041, 0.5979], ["C", 0.998, 0.8352, 0.5976], ["C", 0.9974, 0.332, 0.5983], ["Si", 0.1657, 0.6668, 0.5556], ["Si", 0.333, 0.0004, 0.5559], ["Si", 0.1668, 0.167, 0.5558], ["Si", 0.333, 0.5008, 0.5554], ["Si", 0.4999, 0.8343, 0.5556], ["Si", 0.4995, 0.3331, 0.5556], ["Si", 0.6659, 0.6664, 0.5553], ["Si", 0.8336, 0.0003, 0.5556], ["Si", 0.6661, 0.1667, 0.5561], ["Si", 0.8339, 0.5008, 0.5557], ["Si", 0.9997, 0.8335, 0.5556], ["Si", 0.9992, 0.3327, 0.5559], ["C", 0.1667, 0.5, 0.5416], ["C", 0.3333, 0.8333, 0.5416], ["C", 0.1667, 1.0, 0.5416], ["C", 0.3333, 0.3333, 0.5416], ["C", 0.5, 0.6667, 0.5416], ["C", 0.5, 0.1667, 0.5416], ["C", 0.6667, 0.5, 0.5416], ["C", 0.8333, 0.8333, 0.5416], ["C", 0.6667, 1.0, 0.5416], ["C", 0.8333, 0.3333, 0.5416], ["C", 0.0, 0.6667, 0.5416], ["C", 0.0, 0.1667, 0.5416], ["Si", 0.1667, 0.5, 0.4993], ["Si", 0.3333, 0.8333, 0.4993], ["Si", 0.1667, 1.0, 0.4993], ["Si", 0.3333, 0.3333, 0.4993], ["Si", 0.5, 0.6667, 0.4993], ["Si", 0.5, 0.1667, 0.4993], ["Si", 0.6667, 0.5, 0.4993], ["Si", 0.8333, 0.8333, 0.4993], ["Si", 0.6667, 1.0, 0.4993], ["Si", 0.8333, 0.3333, 0.4993], ["Si", 0.0, 0.6667, 0.4993], ["Si", 0.0, 0.1667, 0.4993], ["C", 0.1667, 0.6667, 0.4852], ["C", 0.3333, 0.0, 0.4852], ["C", 0.1667, 0.1667, 0.4852], ["C", 0.3333, 0.5, 0.4852], ["C", 0.5, 0.8333, 0.4852], ["C", 0.5, 0.3333, 0.4852], ["C", 0.6667, 0.6667, 0.4852], ["C", 0.8333, 0.0, 0.4852], ["C", 0.6667, 0.1667, 0.4852], ["C", 0.8333, 0.5, 0.4852], ["C", 0.0, 0.8333, 0.4852], ["C", 0.0, 0.3333, 0.4852], ["Si", 0.1667, 0.6667, 0.4431], ["Si", 0.3333, 0.0, 0.4431], ["Si", 0.1667, 0.1667, 0.4431], ["Si", 0.3333, 0.5, 0.4431], ["Si", 0.5, 0.8333, 0.4431], ["Si", 0.5, 0.3333, 0.4431], ["Si", 0.6667, 0.6667, 0.4431], ["Si", 0.8333, 0.0, 0.4431], ["Si", 0.6667, 0.1667, 0.4431], ["Si", 0.8333, 0.5, 0.4431], ["Si", 0.0, 0.8333, 0.4431], ["Si", 0.0, 0.3333, 0.4431], ["C", 1.0, 0.5, 0.4292], ["C", 0.1667, 0.8333, 0.4292], ["C", 0.0, 0.0, 0.4292], ["C", 0.1667, 0.3333, 0.4292], ["C", 0.3333, 0.6667, 0.4292], ["C", 0.3333, 0.1667, 0.4292], ["C", 0.5, 0.5, 0.4292], ["C", 0.6667, 0.8333, 0.4292], ["C", 0.5, 1.0, 0.4292], ["C", 0.6667, 0.3333, 0.4292], ["C", 0.8333, 0.6667, 0.4292], ["C", 0.8333, 0.1667, 0.4292], ["Si", 1.0, 0.5, 0.3869], ["Si", 0.1667, 0.8333, 0.3869], ["Si", 0.0, 0.0, 0.3869], ["Si", 0.1667, 0.3333, 0.3869], ["Si", 0.3333, 0.6667, 0.3869], ["Si", 0.3333, 0.1667, 0.3869], ["Si", 0.5, 0.5, 0.3869], ["Si", 0.6667, 0.8333, 0.3869], ["Si", 0.5, 1.0, 0.3869], ["Si", 0.6667, 0.3333, 0.3869], ["Si", 0.8333, 0.6667, 0.3869], ["Si", 0.8333, 0.1667, 0.3869], ["C", 0.1667, 0.6667, 0.3728], ["C", 0.3333, 0.0, 0.3728], ["C", 0.1667, 0.1667, 0.3728], ["C", 0.3333, 0.5, 0.3728], ["C", 0.5, 0.8333, 0.3728], ["C", 0.5, 0.3333, 0.3728], ["C", 0.6667, 0.6667, 0.3728], ["C", 0.8333, 0.0, 0.3728], ["C", 0.6667, 0.1667, 0.3728], ["C", 0.8333, 0.5, 0.3728], ["C", 0.0, 0.8333, 0.3728], ["C", 0.0, 0.3333, 0.3728], ["H", 0.1667, 0.6667, 0.3489], ["H", 0.3333, 0.0, 0.3489], ["H", 0.1667, 0.1667, 0.3489], ["H", 0.3333, 0.5, 0.3489], ["H", 0.5, 0.8333, 0.3489], ["H", 0.5, 0.3333, 0.3489], ["H", 0.6667, 0.6667, 0.3489], ["H", 0.8333, 0.0, 0.3489], ["H", 0.6667, 0.1667, 0.3489], ["H", 0.8333, 0.5, 0.3489], ["H", 0.0, 0.8333, 0.3489], ["H", 0.0, 0.3333, 0.3489], ["Si", 0.0013, 0.4961, 0.9994], ["Si", 0.1671, 0.8331, 0.9996], ["Si", 0.0029, 0.999, 0.0], ["Si", 0.1694, 0.3314, 0.0007], ["Si", 0.3281, 0.6619, 0.0003], ["Si", 0.3385, 0.1685, 0.999], ["Si", 0.499, 0.5036, 0.0006], ["Si", 0.6729, 0.8329, 0.0013], ["Si", 0.5, 0.9918, 0.9982], ["Si", 0.6664, 0.3267, 0.9992], ["Si", 0.8338, 0.6633, 0.0006], ["Si", 0.8379, 0.1651, 0.9987], ["C", 0.1641, 0.6655, 0.0138], ["C", 0.3359, 0.9987, 0.0127], ["C", 0.1698, 0.1649, 0.0139], ["C", 0.3323, 0.4984, 0.0148], ["C", 0.501, 0.8284, 0.0136], ["C", 0.5033, 0.3354, 0.0131], ["C", 0.6695, 0.6656, 0.0147], ["C", 0.8373, 0.001, 0.014], ["C", 0.6676, 0.1615, 0.0126], ["C", 0.8337, 0.4955, 0.0132], ["C", 0.0001, 0.8311, 0.0139], ["C", 0.0012, 0.3315, 0.0137], ["Si", 0.1659, 0.6664, 0.056], ["Si", 0.3338, 0.9996, 0.0555], ["Si", 0.1673, 0.1662, 0.056], ["Si", 0.3331, 0.4997, 0.0564], ["Si", 0.5, 0.8324, 0.0559], ["Si", 0.5005, 0.3337, 0.0557], ["Si", 0.6672, 0.6663, 0.0565], ["Si", 0.8342, 0.0007, 0.0561], ["Si", 0.6668, 0.1655, 0.0555], ["Si", 0.8333, 0.4989, 0.0558], ["Si", 0.9999, 0.8329, 0.0561], ["Si", 0.9998, 0.333, 0.056], ["C", 0.1667, 0.5, 0.0701], ["C", 0.3333, 0.8333, 0.0701], ["C", 0.1667, 1.0, 0.0701], ["C", 0.3333, 0.3333, 0.0701], ["C", 0.5, 0.6667, 0.0701], ["C", 0.5, 0.1667, 0.0701], ["C", 0.6667, 0.5, 0.0701], ["C", 0.8333, 0.8333, 0.0701], ["C", 0.6667, 1.0, 0.0701], ["C", 0.8333, 0.3333, 0.0701], ["C", 0.0, 0.6667, 0.0701], ["C", 0.0, 0.1667, 0.0701], ["Si", 0.1667, 0.5, 0.1124], ["Si", 0.3333, 0.8333, 0.1124], ["Si", 0.1667, 1.0, 0.1124], ["Si", 0.3333, 0.3333, 0.1124], ["Si", 0.5, 0.6667, 0.1124], ["Si", 0.5, 0.1667, 0.1124], ["Si", 0.6667, 0.5, 0.1124], ["Si", 0.8333, 0.8333, 0.1124], ["Si", 0.6667, 1.0, 0.1124], ["Si", 0.8333, 0.3333, 0.1124], ["Si", 0.0, 0.6667, 0.1124], ["Si", 0.0, 0.1667, 0.1124], ["C", 0.1667, 0.6667, 0.1265], ["C", 0.3333, 0.0, 0.1265], ["C", 0.1667, 0.1667, 0.1265], ["C", 0.3333, 0.5, 0.1265], ["C", 0.5, 0.8333, 0.1265], ["C", 0.5, 0.3333, 0.1265], ["C", 0.6667, 0.6667, 0.1265], ["C", 0.8333, 0.0, 0.1265], ["C", 0.6667, 0.1667, 0.1265], ["C", 0.8333, 0.5, 0.1265], ["C", 0.0, 0.8333, 0.1265], ["C", 0.0, 0.3333, 0.1265], ["Si", 0.1667, 0.6667, 0.1686], ["Si", 0.3333, 0.0, 0.1686], ["Si", 0.1667, 0.1667, 0.1686], ["Si", 0.3333, 0.5, 0.1686], ["Si", 0.5, 0.8333, 0.1686], ["Si", 0.5, 0.3333, 0.1686], ["Si", 0.6667, 0.6667, 0.1686], ["Si", 0.8333, 0.0, 0.1686], ["Si", 0.6667, 0.1667, 0.1686], ["Si", 0.8333, 0.5, 0.1686], ["Si", 0.0, 0.8333, 0.1686], ["Si", 0.0, 0.3333, 0.1686], ["C", 1.0, 0.5, 0.1825], ["C", 0.1667, 0.8333, 0.1825], ["C", 0.0, 0.0, 0.1825], ["C", 0.1667, 0.3333, 0.1825], ["C", 0.3333, 0.6667, 0.1825], ["C", 0.3333, 0.1667, 0.1825], ["C", 0.5, 0.5, 0.1825], ["C", 0.6667, 0.8333, 0.1825], ["C", 0.5, 1.0, 0.1825], ["C", 0.6667, 0.3333, 0.1825], ["C", 0.8333, 0.6667, 0.1825], ["C", 0.8333, 0.1667, 0.1825], ["Si", 1.0, 0.5, 0.2248], ["Si", 0.1667, 0.8333, 0.2248], ["Si", 0.0, 0.0, 0.2248], ["Si", 0.1667, 0.3333, 0.2248], ["Si", 0.3333, 0.6667, 0.2248], ["Si", 0.3333, 0.1667, 0.2248], ["Si", 0.5, 0.5, 0.2248], ["Si", 0.6667, 0.8333, 0.2248], ["Si", 0.5, 1.0, 0.2248], ["Si", 0.6667, 0.3333, 0.2248], ["Si", 0.8333, 0.6667, 0.2248], ["Si", 0.8333, 0.1667, 0.2248], ["C", 0.1667, 0.6667, 0.2389], ["C", 0.3333, 0.0, 0.2389], ["C", 0.1667, 0.1667, 0.2389], ["C", 0.3333, 0.5, 0.2389], ["C", 0.5, 0.8333, 0.2389], ["C", 0.5, 0.3333, 0.2389], ["C", 0.6667, 0.6667, 0.2389], ["C", 0.8333, 0.0, 0.2389], ["C", 0.6667, 0.1667, 0.2389], ["C", 0.8333, 0.5, 0.2389], ["C", 0.0, 0.8333, 0.2389], ["C", 0.0, 0.3333, 0.2389], ["H", 0.1667, 0.6667, 0.2628], ["H", 0.3333, 0.0, 0.2628], ["H", 0.1667, 0.1667, 0.2628], ["H", 0.3333, 0.5, 0.2628], ["H", 0.5, 0.8333, 0.2628], ["H", 0.5, 0.3333, 0.2628], ["H", 0.6667, 0.6667, 0.2628], ["H", 0.8333, 0.0, 0.2628], ["H", 0.6667, 0.1667, 0.2628], ["H", 0.8333, 0.5, 0.2628], ["H", 0.0, 0.8333, 0.2628], ["H", 0.0, 0.3333, 0.2628], ["Dy", 0.1503, 0.9971, 0.6857], ["O", 0.8071, 0.3491, 0.7], ["O", 0.6751, 0.3576, 0.648], ["O", 0.161, 0.8375, 0.6491], ["Zr", 0.0416, 0.3178, 0.9309], ["O", 0.2136, 0.8285, 0.8488], ["O", 0.4801, 0.4923, 0.6479], ["Dy", 0.3957, 0.053, 0.8519], ["O", 0.4441, 0.4184, 0.8576], ["O", 0.0007, 0.4912, 0.6491], ["O", 0.5792, 0.5529, 0.796], ["O", 0.4501, 0.6694, 0.7587], ["Zr", 0.6963, 0.1134, 0.7973], ["O", 0.162, 0.2804, 0.8288], ["Dy", 0.2177, 0.268, 0.8751], ["O", 0.8298, 0.5409, 0.9039], ["Dy", 0.0599, 0.1734, 0.7434], ["O", 0.2555, 0.8482, 0.7637], ["O", 0.7625, 0.5595, 0.8458], ["O", 0.9544, 0.7952, 0.7003], ["Dy", 0.9797, 0.7328, 0.8691], ["O", 0.9961, 0.8324, 0.9127], ["O", 0.3252, 0.3048, 0.761], ["Dy", 0.4978, 0.7305, 0.9385], ["O", 0.1342, 0.6844, 0.901], ["O", 0.4337, 0.7962, 0.7065], ["Dy", 0.648, 0.4863, 0.9379], ["O", 0.2795, 0.1072, 0.8858], ["O", 0.6626, 0.8317, 0.6472], ["Dy", 0.8569, 0.3616, 0.748], ["O", 0.6881, 0.8338, 0.9646], ["Dy", 0.3585, 0.0831, 0.7559], ["O", 0.0147, 0.5216, 0.8465], ["Dy", 0.5041, 0.7294, 0.8051], ["O", 0.3335, 0.1728, 0.6502], ["O", 0.3316, 0.6888, 0.6481], ["Dy", 0.9877, 0.3009, 0.6787], ["O", 0.4921, 0.3327, 0.7052], ["Dy", 0.6892, 0.9752, 0.8636], ["O", 0.8244, 0.1907, 0.8373], ["Zr", 0.7721, 0.5466, 0.7983], ["O", 0.5961, 0.1461, 0.8806], ["Zr", 0.3128, 0.8328, 0.6781], ["O", 0.6079, 0.6361, 0.9101], ["Dy", 0.0307, 0.372, 0.8128], ["O", 0.802, 0.8343, 0.8669], ["O", 0.9614, 0.7301, 0.7966], ["Zr", 0.3361, 0.3351, 0.6784], ["O", 0.314, 0.6564, 0.9644], ["O", 0.8695, 0.2933, 0.9066], ["Dy", 0.6266, 0.9016, 0.7377], ["O", 0.8317, 0.6518, 0.963], ["O", 0.6869, 0.924, 0.7844], ["Dy", 0.0236, 0.7637, 0.7449], ["O", 0.0027, 0.4945, 0.9617], ["O", 0.8491, 0.1693, 0.9613], ["O", 0.1976, 0.4413, 0.898], ["O", 0.6645, 0.3171, 0.962], ["Dy", 0.7987, 0.3609, 0.8684], ["Dy", 0.2387, 0.6227, 0.8672], ["Dy", 0.3711, 0.337, 0.8089], ["O", 0.8454, 0.0433, 0.7163], ["O", 0.6533, 0.7279, 0.7118], ["O", 0.8223, 0.6775, 0.6478], ["O", 0.5072, 0.7266, 0.857], ["O", 0.3559, 0.0157, 0.7022], ["O", 0.4862, 0.0, 0.6503], ["Dy", 0.1664, 0.7289, 0.8042], ["O", 0.5039, 0.5278, 0.9642], ["Dy", 0.8292, 0.8884, 0.681], ["Dy", 0.6622, 0.1374, 0.9315], ["O", 0.5356, 0.9663, 0.826], ["O", 0.1756, 0.3459, 0.6484], ["Dy", 0.2379, 0.5971, 0.7358], ["O", 0.1552, 0.8322, 0.9623], ["O", 0.7793, 0.5451, 0.7512], ["O", 0.1286, 0.0024, 0.741], ["O", 0.1425, 0.1929, 0.6969], ["Dy", 0.8484, 0.9135, 0.9265], ["Dy", 0.5287, 0.5149, 0.7407], ["O", 0.3542, 0.495, 0.7063], ["O", 0.7645, 0.353, 0.7983], ["Dy", 0.1881, 0.0353, 0.9322], ["Zr", 0.0125, 0.6601, 0.9357], ["O", 0.0052, 0.9955, 0.9635], ["O", 0.0433, 0.1415, 0.9116], ["O", 0.8231, 0.1526, 0.6493], ["O", 0.0588, 0.3715, 0.7261], ["O", 0.6591, 0.9408, 0.9109], ["O", 0.13, 0.6854, 0.7056], ["O", 0.0563, 0.5417, 0.7711], ["O", 0.6068, 0.1142, 0.7552], ["Dy", 0.8958, 0.5742, 0.6782], ["Dy", 0.495, 0.6711, 0.6756], ["O", 0.5048, 0.9769, 0.9618], ["O", 0.3466, 0.1745, 0.9627], ["O", 0.2694, 0.5989, 0.8166], ["O", 0.1668, 0.3315, 0.9644], ["Zr", 0.621, 0.623, 0.867], ["Dy", 0.5798, 0.2047, 0.6824], ["O", 0.3899, 0.1447, 0.8074], ["O", 0.0062, 0.0007, 0.6485], ["O", 0.9093, 0.2145, 0.7764]]}, "definitions": "The barrier for holes is the channel's valence edge less the insulator's, and that for electrons is the insulator's conduction edge less the channel's. By our own rule, the glass's valence edge passes over one filled level for every 20 anions, which in oxides usually puts it 0.2 to 0.7 eV under the highest, and with nitrogen can put it further. Its conduction edge passes over up to as many empty levels that are spread over fewer than ten atoms.", "notes_on_the_results": {"caveats": ["Half or more of this design's stacks partly crystallised, so its mean barriers aren't those of a wholly amorphous insulator."]}, "run_times": ["r²SCAN and HSE06 on the channel's crystal in our DFT code (8 atoms): 8 s on 16 vCPUs (Intel Xeon).", "melt, quench and vibrations of the glass with PET-MAD, 6 runs (104 atoms): 1,072 to 2,290 s each on 4 vCPUs (AMD EPYC, Intel Xeon).", "r²SCAN relaxation of the glass in our DFT code, 6 runs (104 atoms): 164 to 837 s each on 16 vCPUs (Intel Xeon).", "levels of the glass in our DFT code, once with HSE06 and twice with dielectric-dependent PBE0, 6 runs (104 atoms): 377 to 529 s each on 16 vCPUs (Intel Xeon).", "melt and quench of the insulator on the channel with PET-MAD, 10 runs (271 atoms): 1,021 to 1,527 s each on 16 vCPUs (AMD EPYC, Intel Xeon).", "r²SCAN relaxation of the stack in our DFT code, 10 runs (367 atoms): 317 to 722 s each on 16 vCPUs (Intel Xeon)."]}